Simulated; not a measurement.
{"formula": "LiNb3O8", "space_group": "P2_1/c", "property": "relaxed structure and ground state", "method": {"name": "HSEsol", "program": "dft", "in_general": "The crystal is relaxed with density functional theory in a plane-wave PAW code, using HSEsol, a hybrid of PBEsol with a quarter of exact exchange at short range, with spin. DFT starts from a learned potential's guess (PET-MAD or PET-OMat) where that lies near the starting structure, and from the starting structure too where the guess goes far. A few collinear magnetic orders are tried wherever a moment survives, and the relaxation keeps the starting symmetry unless such an order lowers it. All this is at 0 K, for perfectly ordered crystals, without zero-point energy, spin–orbit coupling, a Hubbard U or long-range dispersion forces. Here r²SCAN relaxes each crystal first and searches its magnetic orders. HSEsol then relaxes it again on a coarser k-mesh, and its energy is corrected to the usual mesh by the change that r²SCAN shows between the two. In HSE06, where we tested it, that leaves an error of about 2 meV per atom in an insulator, and up to 20 in a metal. Where both functionals give a crystal no moments and a gap of over 0.15 eV, and r²SCAN shows that the coarser mesh displaces its structure, that is corrected in the same way.", "caveats": ["HSEsol keeps HSE06's screening length, which HSE06's authors chose partly by its agreement with 13 solids' measured band gaps, and this crystal may have been among them."]}, "structure": {"cell": {"a": 7.41, "b": 4.983, "c": 15.183, "beta": 107.48}, "sites": [["Li", "4e", 0.24, 0.2426, 0.0794], ["Nb", "4e", 0.0175, 0.7419, 0.1646], ["Nb", "4e", 0.2514, 0.7453, 0.4251], ["Nb", "4e", 0.492, 0.2337, 0.3315], ["O", "4e", 0.0003, 0.0631, 0.0989], ["O", "4e", 0.0853, 0.5846, 0.7843], ["O", "4e", 0.1482, 0.067, 0.4508], ["O", "4e", 0.2364, 0.5991, 0.1551], ["O", "4e", 0.2776, 0.0819, 0.8452], ["O", "4e", 0.3533, 0.6047, 0.5396], ["O", "4e", 0.4153, 0.0677, 0.2176], ["O", "4e", 0.4613, 0.5782, 0.899]], "relaxed_in": "HSEsol", "starting_structure": "a measured one from the Crystallography Open Database", "before_relaxation": {"space_group": "P2_1/c", "cell": {"a": 7.457, "b": 5.033, "c": 15.262, "beta": 107.34}, "sites": [["Li", "4e", 0.2403, 0.2327, 0.0799], ["Nb", "4e", 0.0167, 0.7424, 0.1646], ["Nb", "4e", 0.2508, 0.7451, 0.4249], ["Nb", "4e", 0.4917, 0.2304, 0.3315], ["O", "4e", 0.0005, 0.0598, 0.0989], ["O", "4e", 0.0852, 0.5886, 0.7843], ["O", "4e", 0.1472, 0.0613, 0.4515], ["O", "4e", 0.2354, 0.6, 0.1558], ["O", "4e", 0.2775, 0.0855, 0.8449], ["O", "4e", 0.3551, 0.6077, 0.5389], ["O", "4e", 0.4154, 0.0674, 0.2183], ["O", "4e", 0.4625, 0.5796, 0.8994]]}}, "values": {"volume_Å3_per_atom": 11.14, "density_g_per_cm3": 5.14, "formation_energy_eV_per_atom": -2.781, "band_gap_eV": 4.71, "least_direct_gap_eV": 4.76, "magnetic_order": "none"}, "measured": ["Measured at an unlisted temperature: a = 7.457 Å, b = 5.033 Å, c = 15.262 Å and β = 107.34° (Acta Chemica Scandinavica, 1971; COD 9015591). The relaxed volume is 2.2% smaller. In the measured cell, the relaxed fractional coordinates put every atom within 0.05 Å of its measured place."], "notes_on_the_results": {"notes": ["Relaxed LiNb₃O₈: space group P2_1/c, 48 atoms in the primitive cell, 11.14 Å³ per atom, 5.14 g/cm³", "Neighbours: Li has 6 O at 2.09 to 2.32 Å [LiO₆ octahedron, uneven bonds, angles 76 to 106°]. Nb1 has 6 O (5 at 1.82 to 2.05 and 1 at 2.32 Å) [NbO₆ octahedron, uneven bonds, angles 74 to 105°]. Nb2 and Nb3 have 6 O at 1.81 to 2.29 Å [NbO₆ octahedron, uneven bonds, angles 75 to 107°]. O1, O3, O7 and O8 have 2 Nb at 1.85 to 2.03 Å and 1 Li at 2.09 to 2.32 Å. O2 and O5 have 3 Nb at 1.90 to 2.32 Å. O4 and O6 have 2 Nb (1 at 1.81 to 1.82 and 1 at 2.07 to 2.11 Å) and 1 Li at 2.09 to 2.12 Å. The shortest Li–Nb distance is 3.19 Å and Nb–Nb 3.21 Å.", "Formation energy: −2.781 eV per atom, from bcc Li (space group Im-3m), bcc Nb (space group Im-3m) and O₂ molecules.", "Magnetism: no moments.", "r²SCAN had relaxed the crystal to 11.48 Å³ per atom.", "Band gap (HSEsol): 4.71 eV, indirect, from the zone-boundary point k = (0.5, 0, 0) to a point near k = (0, 0.29, 0). The least direct gap is 4.76 eV, at a point near k = (0, 0.33, 0). On this structure r²SCAN's gap is 3.71 eV, and its least direct gap is 3.74 eV. Here k is in the reciprocal axes of the conventional cell."]}, "run_times": {"this_calculation": ["The learned potential PET-MAD, first guess at the structure, which DFT may not use (48 atoms): 13 s on 4 vCPUs (Intel Xeon).", "r²SCAN single point, 2 runs (48 atoms): 19 s (9 k-points) and 27 s (18 k-points, spin-polarised) on 4 vCPUs (Intel Xeon).", "r²SCAN single point (48 atoms, 80 k-points): 3 s on one H100 GPU.", "r²SCAN single point (48 atoms, 80 k-points): 14 s on 16 vCPUs (AMD EPYC).", "r²SCAN relaxation (48 atoms, 18 k-points, 6 steps): 19 s on 16 vCPUs (Intel Xeon).", "HSEsol relaxation (48 atoms, 9 k-points, 7 steps): 7.3 min on 16 vCPUs (AMD EPYC).", "r²SCAN single point with band energies, 2 runs (48 atoms, 18 k-points): 13 s (bands at 25 k-points) and 17 s (bands at 57 k-points) on 16 vCPUs (AMD EPYC).", "HSEsol single point with band energies (48 atoms, 12 k-points, bands at 4 k-points): 6.0 min on 16 vCPUs (Intel Xeon).", "Together these used 3.9 vCPU-hours and 3 s of an H100."]}}